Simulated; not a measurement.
{"formula": "Ag2SO4", "space_group": "Fddd", "property": "relaxed structure and ground state", "method": {"name": "BEEF-vdW", "program": "VASP 6.6.1", "in_general": "The crystal is relaxed with density functional theory in VASP, a plane-wave PAW code, using BEEF-vdW, a nonlocal van der Waals functional that was trained on molecules, solids and surfaces, with spin. DFT starts from a learned potential's guess (PET-MAD or PET-OMat) where that lies near the starting structure, and from the starting structure too where the guess goes far. A few collinear magnetic orders are tried wherever a moment survives, and the relaxation keeps the starting symmetry unless such an order lowers it. All this is at 0 K, for perfectly ordered crystals, without zero-point energy, spin–orbit coupling or a Hubbard U. VASP gives the energies, forces and stresses, and our own optimiser moves the atoms and the cell, with the stress corrected for the finite cutoff."}, "values": {"volume_Å3_per_atom": 14.95, "density_g_per_cm3": 4.95, "formation_energy_eV_per_atom": -0.871, "band_gap_eV": 1.45, "least_direct_gap_eV": 1.65, "magnetic_order": "none"}, "structure": {"origin_choice": 2, "cell": {"a": 5.83, "b": 11.278, "c": 12.732}, "sites": [["Ag", "16f", 0.125, 0.4286, 0.125], ["S", "8a", 0.125, 0.125, 0.125], ["O", "32h", 0.0215, 0.2971, 0.4428]], "relaxed_in": "BEEF-vdW", "starting_structure": "a measured one from the Crystallography Open Database", "before_relaxation": {"space_group": "Fddd", "origin_choice": 2, "cell": {"a": 5.796, "b": 10.224, "c": 12.667}, "sites": [["Ag", "16f", 0.125, 0.4437, 0.125], ["S", "8a", 0.125, 0.125, 0.125], ["O", "32h", 0.0192, 0.2888, 0.4429]]}}, "measured": ["Measured at an unlisted temperature: a = 5.796 Å, b = 10.224 Å and c = 12.667 Å (Brese et al., Journal of Solid State Chemistry, 1990; COD 1509700). The relaxed volume is 11.5% larger. In the measured cell, the relaxed fractional coordinates put every atom within 0.16 Å of its measured place."], "notes_on_the_results": {"notes": ["Relaxed Ag₂SO₄: space group Fddd, 14 atoms in the primitive cell, 14.95 Å³ per atom, 4.95 g/cm³", "Neighbours: Ag has 6 O (2 at 2.41, 2 at 2.60 and 2 at 2.82 Å) and 2 Ag at 3.16 Å. S has 4 O at 1.50 Å. O has 1 S at 1.50 Å and 3 Ag (1 at 2.41, 1 at 2.60 and 1 at 2.82 Å).", "Formation energy: −0.871 eV per atom, from fcc Ag (space group Fm-3m), orthorhombic S₈ (space group Fddd) and O₂ molecules.", "Magnetism: no moments survive from a start with parallel spins.", "Band gap (BEEF-vdW): 1.45 eV, indirect, from a point near k = (0, 0, 0.8) to Γ. The least direct gap is 1.65 eV, at Γ. Here k is in the reciprocal axes of the conventional cell."]}, "run_times": {"this_calculation": ["VASP, BEEF-vdW single point (14 atoms, 32 k-points, spin-polarised, light settings): 2.2 min on 16 vCPUs (AMD EPYC).", "The learned potential PET-OMat, finite-difference Hessian to precondition DFT's relaxation, 3 runs (14 atoms): 9 to 13 s each on 4 vCPUs, summing to 33 s.", "VASP, BEEF-vdW relaxation, 3 runs (14 atoms): from 3.8 min (32 k-points, 3 steps) to 5.1 min (32 k-points, 7 steps) on 16 vCPUs, summing to 14 min.", "VASP, BEEF-vdW single point with band energies (14 atoms, 45 k-points, bands at 74 k-points): 3.7 min on 16 vCPUs (AMD EPYC).", "Together these used 5.3 vCPU-hours."]}}